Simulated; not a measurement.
{"formula": "YZr11", "space_group": "P6/mmm", "property": "plasma frequency and Fermi velocity", "method": {"name": "r²SCAN", "program": "The DFT code and BoltzTraP2 26.3.1", "known_error": "In our tests on 28 metals, its plasma frequencies missed the measured ones by 13% in the median and were mostly too high, most of all in the magnets Fe and FeSn, at 1.7 and 2.6 times the measured."}, "notes": ["BoltzTraP2 interpolated the bands from 441 irreducible k-points. The sums over the Fermi surface are at 300 K, without spin–orbit coupling. The plasma frequency is Drude's, unscreened. All electrons are taken to have one mean free path λ, which isn't calculated. Correlations that make electrons heavier are left out."], "structure": {"cell": {"a": 10.228, "c": 3.188}, "sites": [["Y", "1a", 0, 0, 0], ["Zr", "2c", "1/3", "2/3", 0], ["Zr", "3f", 0.5, 0, 0], ["Zr", "6m", 0.176, 0.352, 0.5]], "relaxed_in": "r²SCAN", "starting_structure": "a calculated one from the Alexandria database"}, "values": {"plasma_frequency_eV": 2.64, "rms_fermi_velocity_1e5_m_per_s": 2.54, "resistivity_times_mean_free_path_1e-16_ohm_m2": 19.8, "lowest_plasma_frequency_eV": 2.58, "highest_plasma_frequency_eV": 2.67, "resistivity_times_mean_free_path_along_best_axis_1e-16_ohm_m2": 19.2, "resistivity_times_mean_free_path_along_worst_axis_1e-16_ohm_m2": 21.0}, "ground_state": {"method": "r²SCAN", "program": "dft", "energy_above_hull_meV_per_atom": 66, "magnetic_order": "none"}, "notes_on_the_results": {"notes": ["The plasma frequency is 2.67 eV in the ab plane and 2.58 along c, with a root mean square of 2.64. On their own k-mesh, these sums have 0.99 states per eV and atom at the Fermi level.", "The resistivity times λ is 19.2 × 10⁻¹⁶ Ω m² in the ab plane and 21.0 along c, with a harmonic mean of 19.8."]}, "run_times": {"this_property": ["r²SCAN single point with band energies (12 atoms, 192 k-points, bands at 40 k-points): 21 s on 4 vCPUs (AMD EPYC).", "r²SCAN single point with band energies, 6 runs (12 atoms, 192 k-points): from 11 s (bands at 88 k-points) to 29 s (bands at 320 k-points) on 16 vCPUs (AMD EPYC), summing to 1.9 min.", "BoltzTraP2, band interpolation and Boltzmann transport, 4 runs (12 atoms): from 3 s (14 bands, 40 irreducible k-points) to 6 s (15 bands, 441 irreducible k-points) on 4 vCPUs (AMD EPYC), summing to 16 s.", "Together these used 33 vCPU-minutes."]}}